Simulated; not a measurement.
{"formula": "LiMnFeO4", "space_group": "Imma", "property": "magnetic ground state among collinear orders", "method": {"name": "r²SCAN+U (U = 1.7 eV on Mn and 2.5 eV on Fe)", "program": "dft", "known_error": "On oxides and halides with a U in our tests, it told rightly whether a magnet has a net moment or is an antiferromagnet in 158 of 184, missed measured ordered moments by 0.3 μB on average, and gave an order to 10 of 11 that really have none. Its competing phases and elements may have used any of our builds. Put on one zero, their energies agreed within 0.13 meV per atom in nine of ten, but about one magnetic run in fifty ended in another state."}, "notes": ["The moments are spins alone, and a site's is that within a sphere whose radius is about 0.4 of its atom's shortest bond.", "A label such as O1 counts that element's sites, in the structure's order.", "In our tests on oxides, the gap in r²SCAN with a U missed measured ones by 0.5 eV on average, and was about as often too wide as too narrow."], "caution": "Some of these results are doubtful; see the notes after them.", "structure": {"cell": {"a": 5.757, "b": 5.905, "c": 8.33}, "sites": [["Li", "4e", 0, 0.25, 0.6148], ["Mn", "4c", 0.25, 0.25, 0.25], ["Fe", "4a", 0, 0, 0], ["O", "8h", 0, 0.0335, 0.2451], ["O", "8i", 0.2334, 0.25, 0.0223]], "relaxed_in": "r²SCAN+U (U = 1.7 eV on Mn and 2.5 eV on Fe)", "starting_structure": "a calculated one from the Materials Project"}, "values": {"magnetic_order": "ferrimagnetic", "kind_of_order_is_decided_in_this_method": true, "net_moment_μB_per_formula_unit": 2.0, "magnetisation_T": 0.33, "site_moments_μB": {"Mn": -2.65, "Fe": 3.98, "O1": 0.13, "O2": 0.21}, "list_of_orders": [{"order": "the ground state's order (spins opposed in none of the Mn–Mn pairs at 2.88 Å, all of the Fe–Mn pairs at 2.93 Å and none of the Fe–Fe pairs at 2.96 Å)", "energy_meV_per_magnetic_atom": -34}, {"order": "spins opposed in half of the Mn–Mn pairs at 2.88 Å, 3/4 of the Fe–Mn pairs at 2.93 Å and half of the Fe–Fe pairs at 2.96 Å", "energy_meV_per_magnetic_atom": -26}, {"order": "spins opposed in none of the Mn–Mn pairs at 2.88 Å, half of the Fe–Mn pairs at 2.93 Å and none of the Fe–Fe pairs at 2.96 Å", "energy_meV_per_magnetic_atom": -23}, {"order": "spins opposed in all of the Mn–Mn pairs at 2.88 Å, half of the Fe–Mn pairs at 2.93 Å and none of the Fe–Fe pairs at 2.96 Å", "energy_meV_per_magnetic_atom": -13.5}, {"order": "parallel spins", "energy_meV_per_magnetic_atom": 0}]}, "ground_state": {"method": "r²SCAN+U", "program": "dft", "energy_above_hull_meV_per_atom": 19}, "notes_on_the_results": {"notes": ["By their coarse meshes of k-points, the list's energies can be several meV off.", "Spins are parallel out to 2.88 Å, and opposed in all of the Fe–Mn pairs at 2.93 Å and in none of the Fe–Fe pairs at 2.95 Å.", "This is the lowest state found from 12 collinear starts. The list's distances and energies, per Mn or Fe atom, are from rougher runs with fewer k-points, on the structure relaxed from parallel spins. With the two compared states relaxed and with the full k-points, this state lies 34 meV per Mn or Fe atom below parallel spins. The list leaves out further states, from −22 up."]}}